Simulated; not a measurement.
{"formula": "V2O3(SeO3)2", "space_group": "P2_1/c", "property": "relaxed structure and formation energy", "method": {"name": "r²SCAN+rVV10", "program": "dft", "known_error": "On layered crystals in our tests, it missed measured formation enthalpies by 0.08 eV per atom and volumes by 1.9% on average. Its competing phases and elements may have used any of our builds. Put on one zero, their energies agreed within 0.13 meV per atom in nine of ten, but about one magnetic run in fifty ended in another state."}, "notes": ["The hull is built from a list of measured and predicted phases of these elements, in the same method. Most of those were relaxed by a learned potential and then loosely by DFT, which in a few left the potential's cell as it was.", "In our tests the cohesive energies of 22 transition metals missed by 0.4 eV per atom on average, and a compound carries its elements' errors in proportion.", "A label such as V1 counts that element's sites, in the structure's order.", "The formation energy is relative to bcc V, trigonal Se and O₂ molecules.", "In our tests on thirteen oxides of pentavalent V, the gap in r²SCAN was from 13% narrower than the measured one to 30% wider, and more often wider."], "structure": {"cell": {"a": 7.046, "b": 7.008, "c": 13.91, "beta": 101.2}, "sites": [["V", "4e", 0.0385, 0.1688, 0.4253], ["V", "4e", 0.388, 0.1286, 0.6313], ["Se", "4e", 0.0435, 0.72, 0.3581], ["Se", "4e", 0.4016, 0.6787, 0.6266], ["O", "4e", 0.0643, 0.537, 0.8412], ["O", "4e", 0.0918, 0.6967, 0.4829], ["O", "4e", 0.1708, 0.1707, 0.8932], ["O", "4e", 0.1864, 0.0618, 0.5305], ["O", "4e", 0.2023, 0.7355, 0.1656], ["O", "4e", 0.2025, 0.1924, 0.1654], ["O", "4e", 0.4672, 0.0974, 0.766], ["O", "4e", 0.4717, 0.7281, 0.4073], ["O", "4e", 0.4924, 0.1029, 0.3867]], "relaxed_in": "r²SCAN+rVV10", "before_relaxation": {"source": "a calculated one from the Materials Project", "space_group": "P2_1/c", "cell": {"a": 7.111, "b": 7.086, "c": 14.135, "beta": 101.79}, "sites": [["V", "4e", 0.0379, 0.1682, 0.4265], ["V", "4e", 0.3859, 0.1287, 0.6318], ["Se", "4e", 0.0444, 0.7232, 0.3601], ["Se", "4e", 0.4005, 0.6807, 0.6277], ["O", "4e", 0.0658, 0.5358, 0.844], ["O", "4e", 0.0919, 0.6988, 0.4834], ["O", "4e", 0.1731, 0.172, 0.8961], ["O", "4e", 0.1848, 0.061, 0.5318], ["O", "4e", 0.1998, 0.7369, 0.1645], ["O", "4e", 0.2006, 0.1962, 0.1653], ["O", "4e", 0.4693, 0.1008, 0.7654], ["O", "4e", 0.4746, 0.7281, 0.4075], ["O", "4e", 0.4956, 0.1019, 0.3844]]}}, "values": {"formation_energy_eV_per_atom": -1.716, "energy_above_hull_meV_per_atom": 0, "cohesive_energy_eV_per_atom": 4.86, "band_gap_eV": 2.23, "gap_is_direct": true, "least_direct_gap_eV": 2.23, "density_g_per_cm3": 3.98, "volume_Å3_per_atom": 12.96, "magnetic_order": "none", "dimensions_of_bonding": 2, "is_polar": false, "nearest_neighbours_Å": {"V–O": 1.57, "Se–O": 1.7}, "neighbours": {"V1": "6 O (1 at 1.58, 4 at 1.79 to 1.97 and 1 at 2.43 Å) [VO₆ octahedron, uneven bonds, angles 75 to 104°]", "V2": "5 O (1 at 1.57 and 4 at 1.85 to 1.94 Å) [VO₅ square pyramid]", "Se1 and Se2": "3 O at 1.70 to 1.73 Å [SeO₃ trigonal pyramid]", "O1, O2, O5, O6, O7 and O9": "1 Se at 1.70 to 1.73 Å and 1 V at 1.86 to 1.97 Å (Se–O–V 123 to 149°)", "O3 and O8": "1 V at 1.57 to 1.58 Å", "O4": "3 V (1 at 1.79, 1 at 1.85 and 1 at 2.43 Å, the nearest two 139° apart)"}, "shortest_distances_of_other_pairs_Å": {"V–V": 3.26}, "lowest_mixture_of_other_formulas": [{"formula": "(VO)2(SeO3)3", "space_group": "P2_1/c", "share_of_atoms": 0.821, "formation_energy_eV_per_atom": -1.535, "structure_is_from": "the Materials Project"}, {"formula": "V2O5", "space_group": "P4/n", "share_of_atoms": 0.179, "formation_energy_eV_per_atom": -2.507, "structure_is_from": "our own calculations"}], "energy_above_that_mixture_meV_per_atom": -6}, "measured": ["Measured: volume 13.23 Å³/atom (293 K, diffraction)."], "notes_on_the_results": {"notes": ["DFT reaches this structure both by itself and after a learned potential has taken the relaxation's first steps. No distortion of lower symmetry was looked for, except any that an order of spins or orbitals brings, so the crystal may be unstable against one.", "Through its 6 O, V1 shares an edge with 1 V, and corners with 2 V (V–O–V 115 to 139°) and 3 Se. Through its 5 O, V2 shares corners with 2 V (V–O–V 115 to 139°) and 3 Se. Through its 3 O, each Se shares corners with 3 V.", "The strongest bonds, judged by their lengths, form layers, and the shortest contact between those is O–O at 2.78 Å.", "The V₂O₅ in the mixture lies 13 meV per atom below a measured form, which is in space group Pmmn (COD 2020756).", "Learned potentials relaxed some other structures of this formula and put them higher, and DFT didn't calculate them, so one may still be lower. The nearest is in space group Fdd2, and is estimated to lie about 20 meV per atom higher.", "The relaxed crystal is itself among the listed phases, one from the Materials Project, and the Materials Project or the COD lists a sample in its space group.", "No moments survive from a start with parallel spins.", "The band gap is direct, at Γ."]}, "run_times": {"relaxation_and_ground_state": ["The learned potential PET-OMat, first guess at the structure, which DFT may not use (52 atoms): 21 s on 4 vCPUs (AMD EPYC).", "r²SCAN+rVV10 single point, 2 runs (52 atoms, spin-polarised): 16 s (12 k-points) and 20 s (18 k-points) on 16 vCPUs (AMD EPYC).", "r²SCAN+rVV10 relaxation, 5 runs (52 atoms): from 15 s (12 k-points, 3 steps) to 39 s (72 k-points, 2 steps) on 16 vCPUs (AMD EPYC), summing to 2.1 min.", "r²SCAN+rVV10 single point with band energies, 2 runs (52 atoms, 18 k-points): 17 s (bands at 5 k-points) and 32 s (bands at 66 k-points) on 16 vCPUs (AMD EPYC).", "Together these used 58 vCPU-minutes."]}}